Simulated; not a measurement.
{"material": "anatase TiO₂ with 1 Nd for Ti and 1 F for O in 16 formula units, in the lowest arrangement found, stress-free", "wanted": "its permittivity, soft modes and gap, as a capacitor's dielectric", "series": ["anatase TiO₂ with 1 M for Ti and 1 F for O in 16 formula units, in the lowest arrangement found, stress-free: M changes", "anatase TiO₂ with n times 1 Nd for Ti and 1 F for O, in the lowest arrangement found, stress-free: the share changes", "anatase TiO₂ with 1 Nd for Ti in 16 formula units, made neutral, in the lowest arrangement found, stress-free: what makes it neutral changes"], "method": "Plane-wave PAW DFT in VASP 6.6.1 (a patched build, r10), at 0 K and without spin, in a neutral periodic cell, Ti₁₅NdO₃₁F. It has a cutoff of 600 eV, mostly the GW potentials, a correction for Pulay stress, and 4 k-points, moved a quarter of a step off Γ. The 4f shell of Nd is held in the core. The learned potential PET-MAD relaxed all 9 distinct arrangements of the added and missing atoms. It then searched for distortions from 196 shaken starts, and PBEsol relaxed its lowest minimum. The arrangements had two searches, of which the second and longer favoured symmetric ones, and replaced the first only if PBEsol put it 3 meV per formula unit lower. Each functional relaxed the atoms and the lattice itself, and went on downhill wherever a vibration at Γ was unstable, alone or with a strain, whose stiffness was taken from the learned potential. So only distortions with this cell's period were tried. Force constants are by central differences: along all 141 directions in PBEsol, and along the soft and polar ones (26 in r²SCAN+rVV10 and 39 in the LDA) in the others, with PBEsol's between the rest. Optical permittivities and Born charges are by perturbation theory, which VASP doesn't have for meta-GGAs. So each permittivity that is labelled r²SCAN+rVV10 has that functional's structure and forces, but PBEsol's optical part and Born charges on that structure. For fields of 1 MV/cm, the atoms are relaxed at fixed strain under the field's forces on their zero-field Born charges, with the symmetry that the field leaves. Gaps are on a finer mesh through Γ. A hybrid's is for the r²SCAN+rVV10 structure, as PBEsol's gap there plus the hybrid's change from it on a coarse mesh. The dielectric-dependent hybrid is PBE0 with its share of exact exchange set to 1 over PBEsol's mean optical permittivity there.", "definitions": "Permittivities are relative and at fixed strain, for one domain with classical ions at 0 K, and have no part from moving walls, hopping defects or carriers. a, b and c are the conventional axes of the ideal anatase structure, as this cell deforms them. Where it shears them, values along a, b and c are along the three perpendicular directions that lie nearest to them. A mean is a third of the trace. A numerical range is for every force constant being 0.1 eV/Å² stiffer or softer, and a permittivity is given as over a value where a direction that carries a dipole is too flat to resolve. The permittivity between two fields is the change in electric displacement over the change in field, each applied to the relaxed cell. An axis's soft mode is the lowest transverse vibration that gives at least a tenth of the ions' permittivity along it, or else the one that gives most. Where several give about a tenth, a slight change in the forces can change which that is. A negative frequency is an imaginary one. A polar distortion is one that allows a polarisation which the ions on their ideal sites wouldn't, and may be only a dopant's off-centring. Shifts are from the nearest ideal sites, less the anions' mean shift. Their polarisation has no part from the electrons, and includes that of the atoms that move around a dopant or vacancy, which isn't ferroelectricity. Space groups hold within 0.012 Å, and coordinations are Hoppe's effective ones. A cell's framework is the bonds of the cations on Ti's sites, up to 1.3 times each one's mean length. The cell counts as its phase while it keeps most of the ideal framework's bonds, gains few others, and keeps roughly its shape, so it may be tilted, distorted, or rebuilt around a dopant.", "known_errors": ["Against measurements, where the first method is judged by marks that were set beforehand. In these checks alone, a cell with any polar distortion counts as having a 1/ε of 0, since none of the measured crystals is ferroelectric.", "1/ε of rutile, anatase, SnO₂ and GeO₂ at room temperature, in r²SCAN+rVV10, PBEsol and the LDA: 7 values are off by a mean 27%, 31% and 21%, or with signs −23%, −31% and −19% (mark 20%). That misses.", "1/ε of rutile, titanates and BaZrO₃ under 50 K, in r²SCAN+rVV10, PBEsol and the LDA: 6 values are off by a mean 32%, 49% and 31%, or with signs −27%, −49% and −2.7% (mark 20%). That misses.", "1/ε between undoped oxides or their axes, in r²SCAN+rVV10, PBEsol and the LDA: 20 changes are off by 23%, 24% and 26% of their mean size (mark 50%); the sign is right in 20, 20 and 20 of 20 (mark 80%). That passes. Scored again afterwards, with each polar cell's own permittivity: 20 changes are off by 24%, 26% and 26% of their mean size; the sign is right in 20, 19 and 20 of 20.", "1/ε with doping or alloying, in rutile, perovskites and MgO, where Al in rutile has only a sign, in r²SCAN+rVV10, PBEsol and the LDA: 7 changes are off by 132%, 122% and 136% of their mean size (mark 50%); the sign is right in 8, 5 and 7 of 10 (mark 80%). That misses. Scored again afterwards, with each polar cell's own permittivity: 7 changes are off by 62%, 72% and 63% of their mean size; the sign is right in 8, 6 and 7 of 10.", "SrTiO₃'s permittivity between ±1 MV/cm at room temperature, from a fit that is probably extrapolated, and which of two directions in rutile a field lowers more, in r²SCAN+rVV10, PBEsol and the LDA: 1 value is off by 39%, 54% and 17%, or with signs 39%, 54% and 17% (mark 30%); the sign is right in 1, 1 and 1 of 1 (mark 100%). That misses.", "Undoped oxides' soft modes at room temperature, in r²SCAN+rVV10, PBEsol and the LDA: 11 values are off by a mean 17%, 27% and 15%, or with signs −14%, −27% and −9% (mark 15%). That misses.", "Undoped oxides' lattice constants at room temperature, in r²SCAN+rVV10, PBEsol and the LDA: 12 values are off by a mean 0.2%, 0.3% and 1.2%, or with signs −0.2%, −0.3% and −1.2% (mark 0.5%). That passes.", "Undoped oxides' optical permittivity, which for the first method is PBEsol's on its structure, in r²SCAN+rVV10, PBEsol and the LDA: 7 values are off by a mean 15%, 16% and 15%, or with signs 15%, 16% and 15% (mark 10%). That misses.", "Undoped oxides' gaps, mostly optical ones, in HSE06, the dielectric-dependent hybrid, r²SCAN+rVV10, PBEsol and the LDA: 18 values are off by a mean 8%, 6%, 29%, 42% and 40%, or with signs −2.6%, 3.0%, −29%, −42% and −40% (mark 10%); 11 changes are off by 38%, 20%, 38%, 48% and 43% of their mean size (mark 50%); the sign is right in 10, 11, 10, 9 and 10 of 11 (mark 80%). That passes.", "A ferroelectric cell's permittivity is that of one frozen domain. So a dopant or strain that makes it more polar can lower it here, and yet raise it at room temperature, by bringing the Curie point nearer. No such permittivity has a check against measurements.", "A finer k-mesh moved a soft mode's force constant by up to 0.1 eV/Å² in rutile, anatase and SrTiO₃, which is about 3% of a permittivity of 100, and 30% of one of 1,000. Equivalent axes can differ by as much. Four cases were repeated whole on finer meshes, which moved their gaps by under 1%.", "In the first 63 repeats in Quantum ESPRESSO, with other potentials, PBEsol's 1/ε differed by a median 3%. Soft crystals differed more: KTaO₃'s permittivity was about 330 here and 2,500 there, and BaO's 109 and 75.", "A doped cell is one arrangement, and not an average over them. So the arrangement, and the cell's shape, can decide the sign of a change, and of a trend with the share.", "The learned potential slightly favours polar forms. Of the first 135 cells that were searched again from another seed, two ended lower, by 1 and 4 meV per formula unit. "], "doubts": ["Some of these results are doubtful; see the notes after them."], "static_permittivity_along_a_b_c": {"r²SCAN+rVV10": [49.1, 61.4, 30.2], "PBEsol": [52.6, 66.9, 30.7], "LDA": [42.0, 70.9, 26.7]}, "mean_static_permittivity": {"r²SCAN+rVV10": 46.9, "PBEsol": 50.1, "LDA": 46.5}, "principal_static_permittivities": {"r²SCAN+rVV10": [29.2, 49.1, 62.5], "PBEsol": [30.0, 52.5, 67.8], "LDA": [26.0, 42.0, 71.5]}, "optical_permittivity_along_a_b_c": {"PBEsol on the r²SCAN+rVV10 structure": [6.27, 6.46, 5.93], "PBEsol": [6.26, 6.45, 5.93], "LDA": [6.31, 6.57, 5.97]}, "along b (the most polarisable axis in PBEsol)": {"static_permittivity's_numerical_range": {"r²SCAN+rVV10": [59.5, 64.1], "PBEsol": [64.7, 69.8], "LDA": [67.7, 75.3]}, "permittivity_between_fields_of_±1_MV_per_cm": {"r²SCAN+rVV10": 61.2, "PBEsol": 65.5, "LDA": 77.1}, "polarisation_gained_in_each_field_uC_per_cm2": {"r²SCAN+rVV10": [5.4, 5.26], "PBEsol": [5.81, 5.61], "LDA": [8.42, 5.05]}, "energy_stored_in_each_field_J_per_cm3": {"r²SCAN+rVV10": [2.71, 2.61], "PBEsol": [2.9, 2.75], "LDA": [2.6, 2.41]}}, "soft_mode_along_a_b_c_per_cm": {"r²SCAN+rVV10": [255, 241, 315], "PBEsol": [246, 233, 266], "LDA": [260, 85, 321]}, "its_share_of_the_ions'_permittivity": {"r²SCAN+rVV10": [0.53, 0.31, 0.15], "PBEsol": [0.53, 0.32, 0.15], "LDA": [0.43, 0.15, 0.17]}, "the_cell's_lowest_and_highest_optical_vibration_per_cm": {"PBEsol": [52, 830]}, "gap_eV": {"r²SCAN+rVV10": 2.53, "PBEsol": 2.15, "LDA": 2.13, "HSE06": 3.68, "dielectric-dependent hybrid": 3.59}, "dielectric-dependent_hybrid's_share_of_exact_exchange": 0.161, "space_group": {"r²SCAN+rVV10": "P1, with a polar distortion", "PBEsol": "P1, with a polar distortion", "LDA": "P1, with a polar distortion"}, "a_b_c_A": {"r²SCAN+rVV10": [3.778, 3.802, 9.879], "PBEsol": [3.774, 3.796, 9.891], "LDA": [3.744, 3.758, 9.817]}, "angles_deg": {"r²SCAN+rVV10": [89.8, 89.8, 90.0], "PBEsol": [89.8, 89.7, 89.9], "LDA": [89.9, 89.7, 90.0]}, "volume_per_formula_unit_A3": {"r²SCAN+rVV10": 35.47, "PBEsol": 35.43, "LDA": 34.52}, "mean_polar_shift_of_Ti_along_a_b_c_A": {"r²SCAN+rVV10": [0.005, -0.011, 0.023], "PBEsol": [0.007, -0.011, 0.023], "LDA": [0.009, -0.005, 0.028]}, "polarisation_of_the_ions'_shifts_by_formal_charges_uC_per_cm2": {"r²SCAN+rVV10": 2.6, "PBEsol": 2.8, "LDA": 3.2}, "what_explains_them_in_r²SCAN+rVV10": {"by_element": {"Ti": {"mean_bond_A": 1.941, "shortest_bond_A": 1.805, "coordination": 5.8, "largest_shift_A": 0.25, "mean_PBEsol_born_charge_along_a_b_c_e": [6.25, 6.35, 5.57]}, "Nd": {"mean_bond_A": 2.282, "shortest_bond_A": 2.195, "coordination": 5.8, "largest_shift_A": 0.05, "mean_PBEsol_born_charge_along_a_b_c_e": [3.77, 4.72, 4.42]}, "O": {"largest_shift_A": 0.51, "mean_PBEsol_born_charge_along_a_b_c_e": [-3.03, -3.19, -2.81]}, "F": {"largest_shift_A": 0.78, "mean_PBEsol_born_charge_along_a_b_c_e": [-3.57, -0.9, -0.88]}}, "framework's_bonds": {"ideal": 96, "lost": 1, "new": 0}, "valence_edge": {"over_the_mean_potential_at_the_oxygen_cores_eV": 122.34, "elements'_shares": {"O": 0.96}}, "conduction_edge": {"over_the_mean_potential_at_the_oxygen_cores_eV": 124.86, "elements'_shares": {"Ti": 0.98}}}, "changes": {"from": "anatase TiO₂, stress-free", "1000 over the mean static permittivity": {"r²SCAN+rVV10": 0.3, "PBEsol": 0.7, "LDA": -0.9, "methods_agree_on_the_sign": "no"}, "the permittivity between fields of ±1 MV/cm along the most polarisable axis": {"r²SCAN+rVV10": 3.9, "PBEsol": 2.9, "LDA": 24.0, "methods_agree_on_the_sign": "yes"}, "the gap, in eV": {"r²SCAN+rVV10": -0.02, "PBEsol": 0.01, "LDA": 0.02, "HSE06": -0.01, "dielectric-dependent hybrid": 0.09, "methods_agree_on_the_sign": "too close to tell"}}, "r²SCAN+rVV10_structure": {"cell_A": [[7.555, 0.003, 0.011], [0.003, 7.604, 0.012], [0.014, 0.015, 9.879]], "fractional_positions": {"Ti": "0.0014 0.0090 0.9999; 0.2484 0.2504 0.5045; 0.9988 0.2512 0.2516; 0.2509 0.0035 0.7562; 0.0015 0.4979 0.9994; 0.2531 0.7507 0.5158; 0.9942 0.7511 0.2250; 0.2513 0.4955 0.7558; 0.4991 0.0094 0.0010; 0.7482 0.2491 0.5082; 0.4978 0.2508 0.2530; 0.7499 0.9885 0.7650; 0.4997 0.4970 0.0003; 0.5103 0.7507 0.2256; 0.7510 0.4813 0.7638", "Nd": "0.7543 0.7495 0.4957", "O": "0.0004 0.0037 0.2024; 0.2497 0.2500 0.7101; 0.9975 0.2506 0.4581; 0.2506 0.0016 0.9600; 0.2477 0.0025 0.5538; 0.0066 0.2519 0.0468; 0.2466 0.2512 0.2991; 0.0051 0.9988 0.8009; 0.9993 0.4985 0.2025; 0.2574 0.7501 0.7102; 0.0457 0.7507 0.4196; 0.2507 0.5019 0.9594; 0.2484 0.4984 0.5536; 0.9930 0.7513 0.0329; 0.0049 0.5015 0.8001; 0.4989 0.0035 0.2031; 0.7672 0.2484 0.7310; 0.4942 0.2493 0.4548; 0.7506 0.0117 0.9647; 0.7302 0.0212 0.5695; 0.4933 0.2517 0.0475; 0.7485 0.2494 0.3017; 0.4982 0.0061 0.8020; 0.5003 0.4983 0.2033; 0.7547 0.7506 0.7350; 0.4595 0.7509 0.4199; 0.7508 0.4881 0.9642; 0.7286 0.4771 0.5671; 0.5098 0.7510 0.0330; 0.7517 0.7514 0.2592; 0.4987 0.4927 0.8015", "F": "0.2515 0.7501 0.2125"}}, "notes_on_the_results": {"doubts": ["In the LDA a field of 1 MV/cm seems to switch the cell to another polarisation or form, which may even lie slightly lower, so the permittivity between the fields includes that jump, and may not be reversible.", "In r²SCAN+rVV10, PBEsol and the LDA the cell is polar, so its permittivity may be a frozen ferroelectric's, and far from that at room temperature."]}, "run_times": ["a search with the learned potential PET-MAD (48 atoms): 315 s on 16 vCPUs (AMD EPYC).", "a search with the learned potential PET-MAD (48 atoms): 286 s on 32 vCPUs (Intel Xeon).", "PBEsol relaxation in VASP, 3 runs (48 atoms): 227 to 1,244 s each on 32 vCPUs (AMD EPYC, Intel Xeon).", "PBEsol forces on displaced atoms in VASP, 11 runs (48 atoms): 1,516 to 3,306 s each on 32 vCPUs (AMD EPYC, Intel Xeon).", "r²SCAN+rVV10 relaxation in VASP, 2 runs (48 atoms): 737 to 1,383 s each on 32 vCPUs (Intel Xeon).", "PBEsol permittivity and Born charges by perturbation theory in VASP, 2 runs (48 atoms): 2,165 to 2,413 s each on 32 vCPUs (AMD EPYC, Intel Xeon).", "r²SCAN+rVV10 forces on displaced atoms in VASP, 7 runs (48 atoms): 1,087 to 2,068 s each on 32 vCPUs (AMD EPYC, Intel Xeon).", "r²SCAN+rVV10 relaxation under constant forces in VASP, 4 runs (48 atoms): 904 to 1,988 s each on 32 vCPUs (AMD EPYC, Intel Xeon).", "r²SCAN+rVV10 levels on a fine mesh in VASP (48 atoms): 1,435 s on 32 vCPUs (AMD EPYC).", "PBEsol relaxation under constant forces in VASP, 2 runs (48 atoms): 479 to 572 s each on 32 vCPUs (AMD EPYC).", "PBEsol levels on a fine mesh in VASP, 2 runs (48 atoms): 765 to 882 s each on 32 vCPUs (AMD EPYC).", "LDA relaxation in VASP (48 atoms): 801 s on 32 vCPUs (AMD EPYC).", "LDA forces on displaced atoms in VASP, 7 runs (48 atoms): 244 to 2,393 s each on 32 vCPUs (AMD EPYC).", "LDA permittivity and Born charges by perturbation theory in VASP (48 atoms): 2,160 s on 32 vCPUs (Intel Xeon).", "LDA relaxation under constant forces in VASP, 2 runs (48 atoms): 531 to 800 s each on 32 vCPUs (AMD EPYC).", "LDA levels on a fine mesh in VASP (48 atoms): 1,034 s on 32 vCPUs (AMD EPYC).", "HSE06 single point in VASP (48 atoms): 1,582 s on 32 vCPUs (Intel Xeon).", "dielectric-dependent hybrid single point in VASP (48 atoms): 1,273 s on 32 vCPUs (AMD EPYC)."]}